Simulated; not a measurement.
{"formula": "CrNiIr2", "space_group": "I4/mmm", "property": "relaxed structure and formation energy", "method": {"name": "r²SCAN", "program": "dft", "known_error": "On magnetic metals in our tests, it missed measured formation enthalpies by 0.08 eV per atom and volumes by 2% on average. Its competing phases and elements may have used any of our builds. Put on one zero, their energies agreed within 0.13 meV per atom in nine of ten, but about one magnetic run in fifty ended in another state."}, "notes": ["A learned potential took the relaxation's first steps, and DFT finished it. No distortion of lower symmetry was looked for, except any that an order of spins or orbitals brings, so the crystal may be unstable against one.", "The values with spin–orbit coupling rest on a further run, with no atom moved and the spins started along c. All the others leave it out.", "The hull is built from a list of measured and predicted phases of these elements, in the same method. Most of those were relaxed by a learned potential and then loosely by DFT, which in a few left the potential's cell as it was.", "In our tests the cohesive energies of 22 transition metals missed by 0.4 eV per atom on average, and a compound carries its elements' errors in proportion.", "The states at the Fermi level are averaged over about 0.1 eV.", "The formation energy is relative to antiferromagnetic bcc Cr, ferromagnetic fcc Ni and fcc Ir.", "Our list of phases has no other structure of this formula, so none was compared.", "r²SCAN puts the magnetic metals Cr, Fe and Co too low in energy beside many of their compounds, so one that has been made can seem unstable, most of all where that element is among its competing phases. In our tests, the formation energies of CoSb, Co₂P, Zr₂Co, HfCo₂, FeGe, FeSi and Cr₃Si lay about 0.1 to 0.2 eV per atom above measured ones, but those of Pt's alloys with Cr or Fe (CrPt₃, FePt, FePt₃ and Fe₃Pt) lay about as far below.", "r²SCAN can give a metal moments that are too large, or that the real one lacks, and can choose the wrong order."], "caution": "Some of these results are doubtful; see the notes after them.", "structure": {"cell": {"a": 3.779, "c": 7.27}, "sites": [["Cr", "2a", 0, 0, 0], ["Ni", "2b", 0, 0, 0.5], ["Ir", "4d", 0, 0.5, 0.25]], "relaxed_in": "r²SCAN", "before_relaxation": {"source": "a calculated one from the Alexandria database", "space_group": "I4/mmm", "cell": {"a": 3.794, "c": 7.237}, "sites": [["Cr", "2a", 0, 0, 0], ["Ni", "2b", 0, 0, 0.5], ["Ir", "4d", 0, 0.5, 0.25]]}}, "values": {"formation_energy_eV_per_atom": -0.108, "energy_above_hull_meV_per_atom": 79, "cohesive_energy_eV_per_atom": 5.71, "band_gap_eV": 0.0, "states_at_fermi_level_per_eV_per_atom": 0.89, "unenhanced_sommerfeld_coefficient_mJ_per_K2_per_mol_of_atoms": 2.11, "density_g_per_cm3": 15.84, "volume_Å3_per_atom": 12.98, "magnetic_order": "ferrimagnetic", "kind_of_order_is_decided_in_this_method": false, "net_moment_μB_per_formula_unit": 0.48, "formation_energy_with_spin_orbit_eV_per_atom": -0.116, "band_gap_with_spin_orbit_eV": 0.0, "states_at_fermi_level_with_spin_orbit_per_eV_per_atom": 0.95, "dimensions_of_bonding": 3, "is_polar": false, "nearest_neighbours_Å": {"Cr–Ir": 2.62, "Ni–Ir": 2.62}, "neighbours": {"Cr": "8 Ir at 2.62 Å and 4 Ni at 2.67 Å [cuboctahedron]", "Ni": "8 Ir at 2.62 Å and 4 Cr at 2.67 Å [cuboctahedron]", "Ir": "4 Cr at 2.62 Å, 4 Ni at 2.62 Å and 4 Ir at 2.67 Å [cuboctahedron]"}, "shortest_distances_of_other_pairs_Å": {"Cr–Cr": 3.78, "Ni–Ni": 3.78}, "lowest_mixture_of_other_formulas": [{"formula": "CrIr3", "space_group": "Pm-3m", "share_of_atoms": 0.5, "formation_energy_eV_per_atom": -0.249, "structure_is_from": "the Materials Project"}, {"formula": "CrIr", "space_group": "Pmma", "share_of_atoms": 0.25, "formation_energy_eV_per_atom": -0.249, "structure_is_by_analogy": true}, {"formula": "Ni", "share_of_atoms": 0.25}], "energy_above_that_mixture_meV_per_atom": 79}, "notes_on_the_results": {"notes": ["The magnetic order is undecided, since the lowest states are too close to rank with confidence."]}, "run_times": {"relaxation_and_ground_state": ["The learned potential PET-OMat, first guess at the structure, which DFT may not use (4 atoms): 8 s on 4 vCPUs (AMD EPYC).", "r²SCAN single point, 2 runs (spin-polarised): 51 s (4 atoms, 200 k-points) and 5.8 min (8 atoms, 400 k-points, light settings) on 4 vCPUs (Intel Xeon).", "r²SCAN single point (8 atoms, 512 k-points, spin-polarised, light settings): 44 s on 16 vCPUs (Intel Xeon).", "r²SCAN relaxation (4 atoms, 800 k-points, spin-polarised, 6 steps): 18 s on 4 vCPUs (Intel Xeon).", "r²SCAN relaxation, 3 runs (spin-polarised): from 10 s (4 atoms, 3,888 k-points, 4 steps) to 45 s (8 atoms, 1,944 k-points, 4 steps) on 16 vCPUs (Intel Xeon), summing to 86 s.", "r²SCAN single point, 14 runs (light settings): from 5 s (4 atoms, 864 k-points) to 33 s (8 atoms, 432 k-points, spin-polarised) on 4 vCPUs (Intel Xeon), summing to 3.2 min.", "r²SCAN single point, 3 runs (spin-polarised): from 15 s (8 atoms, 1,944 k-points) to 33 s (16 atoms, 216 k-points, light settings) on 16 vCPUs, summing to 74 s.", "r²SCAN single point with band energies (4 atoms, 3,888 k-points, bands at 336 k-points, spin-polarised): 16 s on 16 vCPUs (Intel Xeon).", "r²SCAN single point with density of states (4 atoms, 15×15×15 k-mesh, spin-polarised): 9 s on 16 vCPUs (Intel Xeon).", "r²SCAN+SOC single point with density of states (4 atoms, 15×15×15 k-mesh): 28 s on 16 vCPUs (Intel Xeon).", "Together these used 1.8 vCPU-hours."]}}